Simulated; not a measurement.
{"formula": "CsRbNiI4", "space_group": "P2_1/m", "property": "orbital make-up of the electronic states", "method": {"name": "r²SCAN+U+rVV10 (U = 2.4 eV on Ni), with Löwdin's projections of the states", "program": "our DFT code", "known_error": "In our tests on eleven compounds of Cr to Ni, VASP's U, which acts on other orbitals than our DFT code's, gave the d states 1 to 9 points more of the valence edge, in one made the lowest empty state another band's, and moved the d states' centre up by up to 0.4 eV and the anion's p down by up to 0.6 in the five where those were compared, while another choice of orbitals often changes a share by 10 to 60% of itself."}, "notes": ["Our DFT code projects the states on free atoms' orbitals, made orthogonal by Löwdin's method, and our own script averages over energy, so counts and shares are approximate.", "A shell's centre is the mean energy of the middle 80% of its filled states, over all its element's atoms, and its marks are the means around their 10% and 90% points. Its count includes its share of the bonds, so a formally empty shell has one too.", "Energies are from the valence-band top, and states are counted down to −12 eV, or −17 for Cs 5p, Rb 4p and I 5p. A shell may have gaps between its marks, so its centre is a mean and needn't be a level. Weight in a distant band can pull a mark far out, and the centre too.", "The U lowers the filled states of the shell that it acts on and raises the empty ones, so these figures depend on its size.", "The shares of the highest filled and the lowest empty state are means over any states that are degenerate with them. Those within 0.3 eV can differ, since a flatter band nearby can outweigh that state.", "The rest of the states lies in shells that aren't named, such as most elements' outer s, or in no orbital, as between the atoms. Most metals' empty p shells aren't projected on, so their neighbours' counts and shares take in part of that weight.", "The empty d shell of Cs isn't projected on, so the other atoms' shares take in part of that weight.", "These states are calculated without spin–orbit coupling, which would split Cs 5p, I 5p and Rb 4p.", "The remaining notes are on the crystal's structure and ground state.", "In our tests on five chlorides and bromides, the gap in r²SCAN with a U was up to 1.5 eV too narrow.", "With spin–orbit coupling a gap in r²SCAN+U+rVV10 is usually too narrow, so it needn't be nearer the real one than the gap without.", "r²SCAN+U+rVV10 can choose the wrong magnetic order, or give one to a crystal that really has none."], "caution": "The crystal's structure or ground state is in some doubt; see the notes after the results.", "structure": {"cell": {"a": 7.264, "b": 7.996, "c": 10.653, "beta": 106.1}, "sites": [["Cs", "2e", 0.2088, 0.25, 0.4159], ["Rb", "2e", 0.6574, 0.25, 0.9593], ["Ni", "2e", 0.0961, 0.25, 0.7954], ["I", "2e", 0.184, 0.25, 0.0494], ["I", "2e", 0.7565, 0.25, 0.6358], ["I", "4f", 0.2734, -0.005, 0.7355]], "relaxed_in": "r²SCAN+U+rVV10 (U = 2.4 eV on Ni)", "starting_structure": "a calculated one from the Alexandria database"}, "values": {"filled_shells": {"Cs 5p": {"electrons_per_atom": 6.0, "centre_eV": -7.36, "lower_mark_eV": -7.4, "upper_mark_eV": -7.3}, "Rb 4p": {"electrons_per_atom": 6.0, "centre_eV": -9.85, "lower_mark_eV": -9.9, "upper_mark_eV": -9.8}, "Ni 3d": {"electrons_per_atom": 8.4, "centre_eV": -3.73, "lower_mark_eV": -5.1, "upper_mark_eV": -1.5}, "I 5p": {"electrons_per_atom": 5.6, "centre_eV": -1.16, "lower_mark_eV": -2.8, "upper_mark_eV": -0.3}}, "shares_within_0.3_eV_of_the_valence_band_top_percent": {"I 5p": 92, "Ni 3d": 6, "the rest": 1}, "shares_within_0.3_eV_of_the_conduction_band_bottom_percent": {"Ni 3d": 75, "I 5p": 20, "the rest": 4}, "shares_of_the_highest_filled_state_percent": {"I 5p": 89, "Ni 3d": 9, "the rest": 1}, "shares_of_the_lowest_empty_state_percent": {"Ni 3d": 76, "I 5p": 19, "the rest": 5}}, "ground_state": {"method": "r²SCAN+U+rVV10", "program": "our DFT code", "energy_above_hull_meV_per_atom": 18, "magnetic_order": "antiferromagnetic"}, "notes_on_the_results": {"notes": ["The highest energy at which Cs 5p holds most of the states is −7.31 eV, and the next band begins 2.15 eV above that. The highest energy at which Rb 4p holds most of the states is −9.76 eV, and the next band begins 2.35 eV above that.", "The remaining notes are on the crystal's structure and ground state.", "The electrons with a U may settle in several states, and this is the lowest that a search found in this cell.", "The ground state's band edges weren't searched for again with spin–orbit coupling, so its gap with that may be too wide."]}, "run_times": {"this_property": ["Our DFT code, r²SCAN+U+rVV10 single point with density of states (28 atoms, 36 k-points, 200-point k-mesh for the density of states, spin-polarised): 17 min on 16 vCPUs (Intel Xeon)."]}}